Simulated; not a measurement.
{"formula": "Sc(OH)I2·5H2O", "space_group": "P-1", "property": "Bader charges", "method": {"name": "r²SCAN+rVV10, with Bader's analysis of the density", "program": "our DFT code", "known_error": "In our tests on over 100 crystals, our DFT code's and VASP's mean charges of an element differed by 0.01 e in the median, and by about 0.3 e at most, in perchlorates, where our DFT code's match a calculation with all the electrons."}, "notes": ["A Bader charge is not an oxidation state: in a salt it's usually smaller, and in an alloy it also counts how the atoms share the space.", "Our own script averages the atoms' charges, and gives any maximum of the density on a bond between two like atoms of a non-metal or metalloid to those atoms.", "The values leave out spin–orbit coupling.", "The remaining notes are on the crystal's structure and ground state.", "In a crystal of molecules, the gap in r²SCAN+rVV10 was typically 35 to 45% narrower than by G₀W₀ in our tests.", "With spin–orbit coupling a gap in r²SCAN+rVV10 is usually too narrow, so it needn't be nearer the real one than the gap without."], "caution": "The crystal's structure or ground state is in some doubt; see the notes after the results.", "structure": {"cell": {"a": 7.752, "b": 8.583, "c": 8.92, "alpha": 73.9, "beta": 65.57, "gamma": 76.67}, "sites": [["Sc", "2i", 0.0402, 0.1573, 0.3312], ["O", "2i", 0.0709, 0.9044, 0.4104], ["O", "2i", 0.0444, 0.92, 0.839], ["O", "2i", 0.1055, 0.3518, 0.097], ["O", "2i", 0.1221, 0.3512, 0.3972], ["O", "2i", 0.2376, 0.6862, 0.6312], ["O", "2i", 0.3458, 0.0935, 0.2079], ["H", "2i", 0.1329, 0.8296, 0.3331], ["H", "2i", 0.1185, 0.8452, 0.9029], ["H", "2i", 0.089, 0.0259, 0.8079], ["H", "2i", 0.1584, 0.4518, 0.0786], ["H", "2i", 0.1631, 0.3178, 0.9887], ["H", "2i", 0.1649, 0.3228, 0.4915], ["H", "2i", 0.2485, 0.5682, 0.6728], ["H", "2i", 0.1865, 0.4439, 0.3191], ["H", "2i", 0.3524, 0.7064, 0.5303], ["H", "2i", 0.4379, 0.1673, 0.1274], ["H", "2i", 0.4193, 0.9886, 0.2346], ["I", "2i", 0.2927, 0.687, 0.0867], ["I", "2i", 0.326, 0.2486, 0.7003]], "relaxed_in": "r²SCAN+rVV10", "starting_structure": "a calculated one from the Materials Project"}, "values": {"mean_charges_e": {"Sc": 2.21, "O": -1.25, "H": 0.6, "I": -0.67}, "mean_basin_volumes_Å3": {"Sc": 8.5, "O": 17.7, "H": 2.4, "I": 52.8}}, "ground_state": {"method": "r²SCAN+rVV10", "program": "our DFT code", "energy_above_hull_meV_per_atom": 0, "magnetic_order": "none"}, "notes_on_the_results": {"notes": ["The basins leave out 4% of the cell, where the density is under 0.001 electrons per bohr³.", "The remaining notes are on the crystal's structure and ground state.", "The crystal's relaxation moved far from the starting structure."]}, "run_times": {"this_property": ["Our DFT code, r²SCAN+rVV10 single point with Bader charges (40 atoms, 80 k-points): 20 s on 16 vCPUs (AMD EPYC)."]}}